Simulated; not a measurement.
{"formula": "AgAuF4", "space_group": "I4/mcm", "property": "lattice thermal conductivity", "of": {"temperature_K": 600}, "method": {"name": "the phonons' Boltzmann equation with three-phonon, four-phonon and isotope scattering, and wave-like tunnelling between branches, on forces from r²SCAN", "program": "The DFT code, phono3py 4.13 and FourPhonon 1.3, with our own scripts for the force constants", "known_error": "In our tests near 300 K, some in PBEsol, crystals that were too anharmonic for this method or had imaginary modes came out at 0.3 to 4 times the measured value."}, "notes": ["Wavevectors q are in the reciprocal axes of the conventional cell.", "The values leave out spin–orbit coupling.", "The remaining notes are on the crystal's structure and ground state.", "r²SCAN puts Cu's and Ag's filled d levels too high, so such a compound's gap is typically 1 to 2 eV too narrow, and can close."], "caution": "Some of these results are doubtful; see the notes after them.", "structure": {"cell": {"a": 5.731, "c": 10.746}, "sites": [["Ag", "4a", 0, 0, 0.25], ["Au", "4d", 0, 0.5, 0], ["F", "16l", 0.1709, 0.6709, 0.1277]], "relaxed_in": "r²SCAN", "starting_structure": "a measured one from the Crystallography Open Database"}, "values": {"conductivity_W_per_m_K": null}, "ground_state": {"method": "r²SCAN", "program": "dft", "energy_above_hull_meV_per_atom": 0, "magnetic_order": "none"}, "notes_on_the_results": {"notes": ["The conductivity isn't settled, since at 600 K the calculated widths of its phonons are on average 17.9% of their frequencies, counting none as over 100%, and we trust this perturbation theory only up to 8%. Without four-phonon scattering, whose calculated rates are unsure once they are so high, the mean width would be 9.5%. The fitted force constants give no imaginary phonon.", "The solution itself came to 0.75 W/(m K), as a mean over directions. That and the figures below may be far off, and count as no values. In our tests, crystals that were too anharmonic mostly came out at 0.4 to 0.9 times their measured conductivities, but CuI at 4 times. The force constants were fitted to the forces in 76 randomly displaced supercells, with Born charges found by perturbation theory with r²SCAN.", "By direction, the solution came to 0.69 W/(m K) in the plane of a and b, and 0.87 along c.", "The heat capacity is 2.71 MJ/(m³ K). In displacements as large as classical thermal motion's, the cubic forces are 28% of the harmonic ones. The strongest bonds set that figure, which says little of a loosely held atom. Over all the modes, most of which carry little heat, the phonons' widths are on average 17.9% of their frequencies, and would be 9.5% without four-phonon scattering. Four-phonon collisions make 32% of the scattering of those that carry the heat.", "Half of the heat is carried by phonons below 35 cm⁻¹, and nine tenths below 108, in a spectrum that reaches 592 and whose widest gap runs from 249 to 502. Half is carried by free paths of over 3.5 nm, in modes that hold 1.3% of the heat capacity. Half is carried by phonons that are faster than 1.4 km/s, and half by those that live longer than 2.2 ps. These medians follow whichever modes still carry the heat, so more scattering can raise them.", "By frequency, in steps of 25 cm⁻¹ from zero, the shares of the heat are 34, 36, 14, 5, 1, 1, 1, 0, 2 and 2%, with 4% above 250. By branch, counted from the lowest at each wavevector, the first 6 carry 27, 24, 22, 5, 2 and 2%, and the other 30 together 17%.", "These are the 8 modes with the largest shares of the heat on this mesh of 810 wavevectors, each with its number of equivalent wavevectors, its frequency, speed and lifetime, and their joint share: branch 3 at q = (1/9, 0, 0), ×4, 19 cm⁻¹, 2.9 km/s, 10 ps, 4.5%; branch 3 at q = (1/9, 0, 1/5), ×8, 29 cm⁻¹, 3.1 km/s, 4.1 ps, 3.3%; branch 1 at q = (1/9, 0, 1/5), ×8, 12 cm⁻¹, 1.3 km/s, 19 ps, 2.8%; branch 1 at q = (1/9, 0, 0), ×4, 10 cm⁻¹, 1.6 km/s, 20 ps, 2.4%; branch 3 at q = (0, 0, 1/5), ×2, 21 cm⁻¹, 3.3 km/s, 9.1 ps, 2.3%; branch 2 at q = (1/9, 0, 0), ×4, 10 cm⁻¹, 1.6 km/s, 16 ps, 2.0%; branch 2 at q = (1/9, 0, 1/5), ×8, 14 cm⁻¹, 1.6 km/s, 8.6 ps, 1.9%; branch 3 at q = (1/9, 1/9, 1/5), ×8, 35 cm⁻¹, 3.0 km/s, 2.5 ps, 1.7%. The modes nearest Γ also stand for the longer waves that the mesh misses, so their shares, and those of the lowest frequencies, depend on the mesh. The four-phonon rates are sampled at random, so the lifetime and share of a mode that is scattered mostly that way can be far off.", "It would be 38% higher without four-phonon scattering, the same with one isotope of each element, and the same by relaxation times, which treat every collision as resisting the flow. Tunnelling between modes gives 43% of it, or 0.32 W/(m K), which is left out of the shares of the heat above. Our own correction for the longest sound waves, which phono3py's mesh samples poorly, gives 7% of the conductivity. In grains of 100 nm, whose walls scatter every phonon, it is 0.72 W/(m K), or 96% as much. Of the heat in those grains, tunnelling aside, half is carried below 37 cm⁻¹ and nine tenths below 124, and the lowest three branches carry 71%. With the bulk crystal's tunnelling, the conductivity within such a grain is 0.66 W/(m K) along a, 0.66 along b and 0.84 along c. Tunnelling isn't calculated again for the mean values without four-phonon scattering, with one isotope of each element and in grains, but is held at 0.32 W/(m K).", "By the fitted force constants, the lowest optical mode at Γ is 56 cm⁻¹, moving the atoms mostly along c, with 74% of its kinetic energy on Au and 26% on F; and the lowest mode of the waves that double the cell, at q = (1/2, 0, 1/2), is 41 cm⁻¹, with 49% of its kinetic energy on Au, 32% on Ag and 19% on F.", "At 600 K its phonons are strongly damped. Heat then also shifts their frequencies, which is left out, and can change the value by a third or more.", "A separate calculation of its harmonic spectrum, by frozen waves, found no imaginary mode at its own wavevectors."]}, "run_times": {"this_property": ["Drawing of randomly displaced supercells: 1 s on 4 vCPUs (Intel Xeon).", "r²SCAN single point, 64 runs: from 11 s (48 atoms, 9 k-points) to 29 s (60 atoms, 12 k-points) on 16 vCPUs (AMD EPYC), summing to 18 min.", "r²SCAN single point, 16 runs: from 18 s to 45 s (both of those: 36 atoms, 12 k-points) on 4 vCPUs (AMD EPYC), summing to 8.5 min.", "r²SCAN DFPT permittivity and Born charges with their ground state (12 atoms, 147 k-points, further k-points of its own for the field's response): 17 s on 16 vCPUs (AMD EPYC).", "phono3py and FourPhonon, phonon Boltzmann transport with three-phonon scattering and randomly sampled four-phonon processes, after a fit of force constants to given forces (12 atoms, 810 three-phonon q-points): 3.7 min on 16 vCPUs (AMD EPYC).", "Together these used 6.5 vCPU-hours."]}}